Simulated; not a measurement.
{"formula": "FeSO4·H2O", "space_group": "C2/c", "property": "the elastic constants, and the bulk, shear and Young's moduli", "method": {"name": "small strains, starting from the crystal as relaxed in PBE+D3", "program": "our DFT code", "run_in": "PBE+D3", "as_run": ["Our DFT code strained the relaxed crystal, in PBE+D3."], "by_quantity": ["bulk modulus: PBE+D3, Hill's mean"], "in_general": "The cell is strained slightly along each independent direction, its atoms are relaxed, and the elastic constants are read from the stresses, in the ground state's own method and magnetic order. The moduli are Hill's means for a dense polycrystal at 0 K. They say how a perfect crystal gives at first, and nothing of when it yields or breaks. Our DFT code, VASP or ABINIT gives the forces and stresses, and our own scripts fit the constants to them. Outside our DFT code they also relax the atoms, and they correct VASP's stress for its cutoff."}, "notes": ["Our DFT code strained the relaxed crystal, in PBE+D3."], "caution": "Some of these results are doubtful; see the notes after them.", "structure": {"cell": {"a": 6.941, "b": 7.711, "c": 7.636, "beta": 116.05}, "sites": [["Fe", "4c", 0.25, 0.25, 0], ["H", "8f", 0.0889, 0.0335, 0.708], ["S", "4e", 0, 0.4114, 0.25], ["O", "4e", 0, 0.8917, 0.25], ["O", "8f", 0.0123, 0.3029, 0.0954], ["O", "8f", 0.1959, 0.4731, 0.8368]], "relaxed_in": "PBE+D3", "starting_structure": "a measured one from the Crystallography Open Database"}, "values": {"bulk_modulus_in_GPa": 51, "shear_modulus_in_GPa": 25, "Young's_modulus_in_GPa": 64}, "notes_on_the_results": {"notes": ["Elastic constants in GPa (atoms relaxed under strains of about 1%, x along a and y in the plane of a and b): C₁₁ = 123, C₁₂ = 57.6, C₁₃ = 31.7, C₂₂ = 71.7, C₂₃ = 25.9, C₃₃ = 69.0, C₄₄ = 24.7, C₅₅ = 30.7, C₆₆ = 27.6, C₁₅ = −21.3, C₂₅ = −5.0, C₃₅ = −3.2, C₄₆ = 3.8.", "A polycrystal, by Hill's mean: bulk modulus 51.0 GPa, shear modulus 24.9 GPa, Young's modulus 64.2 GPa, Poisson's ratio 0.29."], "on_the_method": {"caveats": ["D3's coefficients change steeply with this crystal's size, which may have given it a false cell, energy, modulus or magnetic order."]}}, "run_times": {"this_calculation": ["Our DFT code, PBE+D3 relaxation in a fixed cell for the elastic constants, 9 runs (36 atoms, 7×7×7 k-mesh, spin-polarised): from 1.9 min (6 steps) to 6.9 min (9 steps) on 16 vCPUs, summing to 36 min.", "Our DFT code, PBE+D3 single point for the elastic constants (36 atoms, 7×7×7 k-mesh, spin-polarised): 51 s on 16 vCPUs (AMD EPYC).", "Together these used 9.7 vCPU-hours."]}}